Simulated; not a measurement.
{"formula": "Zn2FeAl3O8", "space_group": "R-3m", "property": "Bader charges", "method": {"name": "r²SCAN+U (U = 2.5 eV on Fe), with Bader's analysis of the density", "program": "our DFT code", "known_error": "In our tests on over 100 crystals, our DFT code's and VASP's mean charges of an element differed by 0.01 e in the median, and by about 0.3 e at most, in perchlorates, where our DFT code's match a calculation with all the electrons."}, "notes": ["Sites are numbered by element in the order of the structure's list, and are given only where an element's atoms differ by 0.05 e or more.", "A Bader charge is not an oxidation state: in a salt it's usually smaller, and in an alloy it also counts how the atoms share the space.", "Our own script averages the atoms' charges, and gives any maximum of the density on a bond between two like atoms of a non-metal or metalloid to those atoms.", "The remaining notes are on the crystal's structure and ground state.", "In our tests on oxides, the gap in r²SCAN with a U missed measured ones by 0.5 eV on average, and was about as often too wide as too narrow.", "r²SCAN+U can choose the wrong magnetic order, or give one to a crystal that really has none."], "values": {"mean_charges_e": {"Zn": 1.34, "Fe": 1.92, "Al": 2.58, "O": -1.54}, "charges_of_unlike_sites_e": {"O1": -1.62, "O2": -1.52}, "mean_basin_volumes_Å3": {"Zn": 10.4, "Fe": 7.4, "Al": 3.2, "O": 12.4}}, "structure": {"cell": {"a": 5.745, "c": 14.334}, "sites": [["Zn", "6c", 0, 0, 0.3743], ["Fe", "3a", 0, 0, 0], ["Al", "9d", 0.5, 0, 0.5], ["O", "6c", 0, 0, 0.2364], ["O", "18h", 0.1516, 0.8484, 0.0927]], "relaxed_in": "r²SCAN+U (U = 2.5 eV on Fe)", "starting_structure": "a calculated one, made by putting other elements into a structure from the Materials Project or the Crystallography Open Database and relaxing it with the learned potential PET-OMat"}, "ground_state": {"method": "r²SCAN+U", "program": "our DFT code", "energy_above_hull_meV_per_atom": 10, "magnetic_order": "antiferromagnetic"}, "run_times": {"this_property": ["Our DFT code, r²SCAN+U single point with Bader charges (28 atoms, 200 k-points, spin-polarised): 29 s on 16 vCPUs (AMD EPYC)."]}}